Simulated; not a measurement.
{"formula": "YbPdZn", "space_group": "Pnma", "property": "electric field gradients and quadrupole couplings", "method": {"name": "r²SCAN", "program": "our DFT code", "known_error": "In our tests on 74 crystals, 83 quadrupole couplings of various elements lay typically 10% from the measured ones, and within 25% four times in five, though small ones can be far off."}, "notes": ["The gradients are for atoms at rest. Vzz is the tensor's principal value of largest size. A coupling is the size of eQVzz/h, for the isotope's tabulated quadrupole moment Q (Stone, IAEA, INDC(NDS)-0833, 2021).", "Spin–orbit coupling is left out, which can move the gradients at and beside Yb. In our tests it moved some heavy elements' by next to nothing, and Bi's in Bi₂Se₃ by over half.", "The gradient at Pd is what is left of large parts that cancel. In our repeats of gradients over 0.3 × 10²¹ V/m² that passed our other checks, our DFT code's and VASP's sizes differed by over a quarter at 3 of 36 sites of Pd and 12 of 55 of Pt.", "The remaining notes are on the crystal's structure and ground state.", "r²SCAN binds trivalent Yb too weakly, by about 0.6 eV for each Yb atom beyond its usual error, and divalent YbCl₂ by 0.4, in our tests against measurement. It also puts Yb's filled 4f levels too high, which narrows the gap of a compound of divalent Yb or closes it."], "caution": "Some of these results are doubtful; see the notes after them.", "structure": {"cell": {"a": 6.944, "b": 4.255, "c": 7.818}, "sites": [["Yb", "4c", 0.0206, 0.25, 0.1907], ["Pd", "4c", 0.2774, 0.25, 0.8894], ["Zn", "4c", 0.1586, 0.25, 0.5715]], "relaxed_in": "r²SCAN", "starting_structure": "a calculated one from the Materials Project"}, "values": {"sites": {"Yb": {"Vzz_1e21_V_per_m2": null}, "Pd": {"Vzz_1e21_V_per_m2": 6.5, "asymmetry": 0.79, "isotope": "105Pd", "quadrupole_coupling_size_MHz": 104, "highest_NQR_line_MHz": 28.4}, "Zn": {"Vzz_1e21_V_per_m2": -2.25, "asymmetry": 0.89, "Vzz_axis": "along c", "isotope": "67Zn", "quadrupole_coupling_size_MHz": 6.63, "highest_NQR_line_MHz": 1.79}}}, "ground_state": {"method": "r²SCAN", "program": "our DFT code", "energy_above_hull_meV_per_atom": 0, "magnetic_order": "none"}, "notes_on_the_results": {"notes": ["In 10²¹ V/m², Vzz comes out as +5.69 (asymmetry 0.37) at Yb. That isn't given as a value, since the f shell may be partly filled, and this calculation can't be relied on for which of its orbitals are filled.", "At Pd, a coarser mesh of k-points may change the gradient by up to a quarter, or by 0.04 × 10²¹ V/m² where it is small.", "Where the asymmetry is near 1, Vzz's sign and axis say little.", "The remaining notes are on the crystal's structure and ground state.", "Learned potentials relaxed some other structures of this formula and put them higher, and DFT didn't calculate them, so one may still be lower.", "Spin–orbit coupling takes the ground state's density of states at the Fermi level from 0.67 to 1.49 per eV per atom. So large a change may come from a sharp peak, and is then unreliable."]}, "run_times": {"this_property": ["Our DFT code, r²SCAN single point with electric field gradients, 2 runs (12 atoms): 20 s (400 k-points) and 44 s (792 k-points) on 16 vCPUs."]}}